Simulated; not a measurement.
{"formula": "AuZn13", "space_group": "C2/m", "property": "Mössbauer parameters", "of": {"nucleus": "197Au"}, "method": {"name": "r²SCAN", "program": "dft", "known_error": "Those of linear gold(I) were 11 to 38% too small, and those of square-planar gold(III) up to 1.9 mm/s off, most of all where the measured one is near zero."}, "notes": ["Spin–orbit coupling is left out, which can move the gradients at and beside Au. In our tests it moved some heavy elements' by next to nothing, and Bi's in Bi₂Se₃ by over half."], "structure": {"cell": {"a": 10.962, "b": 7.303, "c": 5.274, "beta": 101.9}, "sites": [["Au", "2a", 0, 0, 0], ["Zn", "2c", 0, 0, 0.5], ["Zn", "4i", 0.221, 0, 0.8296], ["Zn", "4i", 0.3968, 0, 0.5794], ["Zn", "8j", 0.0936, 0.3198, 0.8425], ["Zn", "8j", 0.1829, 0.1803, 0.3102]], "relaxed_in": "r²SCAN", "starting_structure": "a calculated one, made by putting other elements into a structure from the Materials Project or the Crystallography Open Database and relaxing it with the learned potential PET-OMat"}, "values": {"sites": {"Au": {"isomer_shift_mm_per_s": null, "quadrupole_splitting_mm_per_s": -0.37, "Vzz_1e21_V_per_m2": -3.46, "asymmetry": 0.3, "Vzz_axis": "at 60° to its shortest bond (to Zn)"}}}, "ground_state": {"method": "r²SCAN", "program": "dft", "energy_above_hull_meV_per_atom": 47, "magnetic_order": "none"}, "notes_on_the_results": {"notes": ["The parameters are for atoms at rest. Velocities are for the γ ray of 77.3 keV. The splitting has the sign of eQVzz, for the ground level's tabulated quadrupole moment Q of +547 mb (Stone, IAEA, INDC(NDS)-0833, 2021).", "At Au the isomer shift comes out as +2.00 mm/s.", "By Löwdin's projections in the DFT code, Au's d orbitals hold 9.74 electrons, and dxy + dx²−y² − (dxz + dyz)/2 − dz² is 0.00, with z along the axis of Vzz. These counts move charge from anions to cations, so they compare only between sites with like neighbours, and to about 0.03 electron. A positive imbalance makes Vzz more positive, but uneven p orbitals, which aren't counted, often outweigh it.", "The isomer shift is against a source in Pt, from the density at the nucleus by a straight line that is fitted to the measured shifts of 12 sites. It misses those by nearly a fifth of their range, so the shift isn't given as a value."]}, "run_times": {"this_property": ["r²SCAN single point with electric field gradients (14 atoms, 972 k-points): 20 s on 16 vCPUs (Intel Xeon).", "r²SCAN single point with electric field gradients on a coarser k-mesh as a check (14 atoms, 480 k-points): 29 s on 4 vCPUs (Intel Xeon).", "r²SCAN single point (14 atoms, 480 k-points): 24 s on 16 vCPUs (AMD EPYC).", "Together these used 14 vCPU-minutes."]}}